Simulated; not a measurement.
{"formula": "C14H13O5P", "space_group": "P-1", "property": "band gap", "method": {"name": "HSE06, without phonons or spin–orbit coupling, but for the values that name the coupling", "program": "dft", "known_error": ""}, "notes": ["Coordinates of k are in the reciprocal axes of the conventional cell."], "values": {"band_gap_eV": 3.73, "gap_type": "indirect, but nearly direct", "valence_top_at": "zone-boundary point k = (0, 0, 0.5)", "conduction_bottom_at": "zone-boundary point k = (0.5, 0.5, 0)", "least_direct_gap_eV": 3.74, "least_direct_gap_at": "zone-boundary point k = (0.5, 0, 0.5)", "band_gap_with_spin_orbit_eV": 3.73}, "structure": {"cell": {"a": 6.232, "b": 6.816, "c": 15.299, "alpha": 79.59, "beta": 84.3, "gamma": 80.43}, "sites": [["C", "2i", -0.0028, 0.1016, 0.103], ["C", "2i", 0.0873, 0.3914, 0.769], ["C", "2i", -0.0034, 0.4259, 0.2808], ["C", "2i", 0.0201, 0.7764, 0.2215], ["C", "2i", 0.0895, 0.0275, 0.824], ["C", "2i", 0.1327, 0.7197, 0.9332], ["C", "2i", 0.1883, 0.4073, 0.3234], ["C", "2i", 0.2142, 0.7559, 0.2627], ["C", "2i", 0.2179, 0.052, 0.0592], ["C", "2i", 0.303, 0.9689, 0.7904], ["C", "2i", 0.2719, 0.2128, 0.3815], ["C", "2i", 0.3438, 0.6655, 0.8989], ["C", "2i", 0.2969, 0.5744, 0.3136], ["C", "2i", 0.4295, 0.7916, 0.8271], ["H", "2i", 0.0885, 0.7032, 0.7132], ["H", "2i", 0.0678, 0.6264, 0.9912], ["H", "2i", 0.2371, 0.3786, 0.8015], ["H", "2i", 0.1938, 0.8936, 0.5333], ["H", "2i", 0.2042, 0.5124, 0.5221], ["H", "2i", 0.2151, 0.084, 0.3621], ["H", "2i", 0.3003, 0.8841, 0.2548], ["H", "2i", 0.3671, 0.0661, 0.7331], ["H", "2i", 0.4414, 0.5268, 0.928], ["H", "2i", 0.4261, 0.1539, 0.9686], ["H", "2i", 0.4458, 0.5629, 0.3467], ["H", "2i", 0.4496, 0.1823, 0.3799], ["H", "2i", 0.4048, 0.2489, 0.1998], ["P", "2i", 0.1682, 0.2175, 0.4951], ["O", "2i", 0.0781, 0.7338, 0.5016], ["O", "2i", 0.2509, 0.0093, 0.552], ["O", "2i", 0.2778, 0.3675, 0.5345], ["O", "2i", 0.2746, 0.1969, 0.996], ["O", "2i", 0.3385, 0.8906, 0.0791]], "relaxed_in": "r²SCAN+rVV10", "starting_structure": "a measured one from the Crystallography Open Database"}, "ground_state": {"method": "r²SCAN+rVV10", "program": "dft", "energy_above_hull_meV_per_atom": 148, "band_gap_eV": 2.98, "magnetic_order": "none"}, "notes_on_the_results": {"notes": ["Spin–orbit coupling doesn't change the gap in r²SCAN on this structure, and so is taken not to change HSE06's.", "The remaining notes are on the crystal's structure and ground state.", "Its volume ends 7% smaller than in the measured structure from which it began. The calculation leaves out thermal and zero-point expansion."]}, "run_times": {"this_property": ["HSE06 single point with band energies (66 atoms, 18 k-points, bands at 6 k-points): 46 s on 32 vCPUs (Intel Xeon).", "r²SCAN single point, 2 runs (66 atoms): 7 s (18 k-points) and 19 s (72 k-points) on 16 vCPUs (AMD EPYC).", "r²SCAN single point with band energies, 2 runs (66 atoms, 18 k-points): 13 s (bands at 36 k-points) and 25 s (bands at 70 k-points) on 16 vCPUs.", "r²SCAN+SOC single point with band energies (66 atoms, 18 k-points, with a search for the band edges over many further k-points): 44 s on 16 vCPUs (AMD EPYC).", "Together these used 53 vCPU-minutes.", "Of these, the runs added for a study of the band edges with spin–orbit coupling (methods run: r²SCAN, r²SCAN+SOC) used 29 vCPU-minutes.", "A calculation may also rest on runs that weren't added for it."]}}